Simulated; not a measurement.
{"formula": "CaAuGa4", "space_group": "Cmcm", "property": "relaxed structure and formation energy", "method": {"name": "r²SCAN", "program": "our DFT code", "known_error": "On alloys and other crystals with few anions or none in our tests, it missed measured formation enthalpies by 0.05 eV per atom and volumes by 1.5% on average. Its competing phases and elements may have used any of our builds. Put on one zero, their energies agreed within 0.13 meV per atom in nine of ten, but about one magnetic run in fifty ended in another state."}, "notes": ["A learned potential took the relaxation's first steps, and DFT finished it. No distortion of lower symmetry was looked for, except any that an order of spins or orbitals brings, so the crystal may be unstable against one.", "The values with spin–orbit coupling rest on a further run, with no atom moved. All the others leave it out. In our tests on six compounds, our DFT code and VASP differed by 0.01 eV per atom on average in the coupling's effect on the formation energy.", "The hull is built from a list of measured and predicted phases of these elements, in the same method. Most of those were relaxed by a learned potential and then loosely by DFT, which in a few left the potential's cell as it was.", "In our tests the cohesive energies of 22 transition metals missed by 0.4 eV per atom on average, and a compound carries its elements' errors in proportion.", "The states at the Fermi level are averaged over about 0.1 eV.", "A label such as Ga1 counts that element's sites, in the structure's order.", "The formation energy is relative to fcc Ca, fcc Au and α-Ga.", "Our list of phases has no other structure of this formula, so none was compared."], "structure": {"cell": {"a": 4.317, "b": 15.527, "c": 6.864}, "sites": [["Ca", "4c", 0, 0.3717, 0.25], ["Au", "4c", 0, 0.7217, 0.25], ["Ga", "4a", 0, 0, 0], ["Ga", "4c", 0, 0.5565, 0.25], ["Ga", "8f", 0, 0.1715, 0.0509]], "relaxed_in": "r²SCAN", "before_relaxation": {"source": "a calculated one from the Alexandria database", "space_group": "Cmcm", "cell": {"a": 4.375, "b": 15.758, "c": 6.932}, "sites": [["Ca", "4c", 0, 0.3708, 0.25], ["Au", "4c", 0, 0.7215, 0.25], ["Ga", "4a", 0, 0, 0], ["Ga", "4c", 0, 0.5556, 0.25], ["Ga", "8f", 0, 0.1714, 0.0516]]}}, "values": {"formation_energy_eV_per_atom": -0.4, "energy_above_hull_meV_per_atom": 70, "cohesive_energy_eV_per_atom": 3.21, "band_gap_eV": 0.0, "states_at_fermi_level_per_eV_per_atom": 0.22, "unenhanced_sommerfeld_coefficient_mJ_per_K2_per_mol_of_atoms": 0.51, "density_g_per_cm3": 7.45, "volume_Å3_per_atom": 19.17, "magnetic_order": "none", "formation_energy_with_spin_orbit_eV_per_atom": -0.413, "band_gap_with_spin_orbit_eV": 0.0, "states_at_fermi_level_with_spin_orbit_per_eV_per_atom": 0.22, "dimensions_of_bonding": 3, "is_polar": false, "nearest_neighbours_Å": {"Au–Ga": 2.56, "Ga–Ga": 2.69, "Ca–Ga": 2.87}, "neighbours": {"Ca": "13 Ga at 2.87 to 3.61 Å and 2 Au at 3.18 Å", "Au": "7 Ga (1 at 2.56, 2 at 2.65 and 4 at 2.67 Å) and 2 Ca at 3.18 Å", "Ga1": "6 Ga (2 at 2.69 and 4 at 2.89 Å) and 4 Ca at 3.40 Å", "Ga2": "1 Au at 2.56 Å, 3 Ca (1 at 2.87 and 2 at 3.61 Å) and 8 Ga (4 at 2.89 and 4 at 3.12 Å)", "Ga3": "3 Au (1 at 2.65 and 2 at 2.67 Å), 6 Ga (2 at 2.69 to 2.73 and 4 at 3.12 to 3.33 Å) and 3 Ca (2 at 3.06 and 1 at 3.40 Å)"}, "lowest_mixture_of_other_formulas": [{"formula": "Ca2AuGa7", "space_group": "P4mm", "share_of_atoms": 0.556, "formation_energy_eV_per_atom": -0.498, "structure_is_from": "the Materials Project"}, {"formula": "CaAuGa3", "space_group": "Cmcm", "share_of_atoms": 0.278, "formation_energy_eV_per_atom": -0.56, "structure_is_by_analogy": true}, {"formula": "AuGa2", "space_group": "Fm-3m", "share_of_atoms": 0.167, "formation_energy_eV_per_atom": -0.225, "structure_is_from": "the Materials Project"}], "energy_above_that_mixture_meV_per_atom": 70}, "notes_on_the_results": {"notes": ["No moments survive from a start with parallel spins."]}, "run_times": {"relaxation_and_ground_state": ["The learned potential PET-MAD, first guess at the structure, which DFT may not use (12 atoms): 18 s on 4 vCPUs (AMD EPYC).", "Our DFT code, r²SCAN single point, 4 runs (12 atoms): from 11 s (160 k-points, light settings) to 39 s (384 k-points) on 4 vCPUs (AMD EPYC), summing to 86 s.", "Our DFT code, r²SCAN relaxation (12 atoms, 162 k-points, 6 steps): 13 s on 16 vCPUs (AMD EPYC).", "Our DFT code, r²SCAN single point with band energies (12 atoms, 216 k-points, bands at 190 k-points): 16 s on 16 vCPUs (AMD EPYC).", "Our DFT code, r²SCAN single point with density of states (12 atoms, 135 k-points, 1,080-point k-mesh for the density of states): 11 s on 16 vCPUs (AMD EPYC).", "Our DFT code, r²SCAN+SOC single point with density of states (12 atoms, 135 k-points, 1,080-point k-mesh for the density of states): 62 s on 16 vCPUs (AMD EPYC).", "Together these used 34 vCPU-minutes."]}}